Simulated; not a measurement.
{"formula": "Cu2GaAlS4", "space_group": "I-42m", "property": "Seebeck coefficient against doping and temperature", "of": {"carriers": "electrons"}, "method": {"name": "Boltzmann equation at a constant relaxation time, on HSE06's bands with spin–orbit coupling, as our own script fitted them to its levels and r²SCAN's", "program": "The DFT code and BoltzTraP2 26.3.1", "known_error": "In our only tests with gaps over 1 eV in r²SCAN, on three oxides and TiCoSb, whose gaps reach 2.2 eV, it fell short of all 14 measured coefficients, typically by a third."}, "notes": ["BoltzTraP2 interpolated the bands from 156 k-points that symmetry leaves distinct, and misses further points near the edges by about 1 meV.", "Each mass is that of one parabolic band with as many electrons and the same conductivity or Seebeck coefficient.", "The values without an axis are for grains of all orientations side by side.", "While one sign of carrier conducts, the coefficient depends on how the relaxation time changes with energy, and not on its length. The second set of values has scattering in proportion to the density of states, which in doped crystals missed measurements by more, nearly always falling short, and sometimes had the wrong sign.", "Doping only moves the Fermi level in the static crystal's bands, which is crude at 10²¹ per cm³. Phonon drag and polarons are left out, and whether the crystal can be so doped or so heated isn't calculated.", "The remaining notes are on the crystal's structure and ground state.", "r²SCAN puts Cu's and Ag's filled d levels too high, so such a compound's gap is typically 0.6 to 1.1 eV too narrow, and can close."], "caution": "Some of these results are doubtful; see the notes after them.", "structure": {"cell": {"a": 5.249, "c": 10.704}, "sites": [["Cu", "4d", 0, 0.5, 0.25], ["Ga", "2a", 0, 0, 0], ["Al", "2b", 0, 0, 0.5], ["S", "8i", 0.2478, 0.2478, 0.3749]], "relaxed_in": "r²SCAN", "starting_structure": "a calculated one from the Alexandria database"}, "values": {"net_doping_per_cm3": [1e+18, 1e+19, 1e+20, 1e+21], "seebeck_coefficient_microvolt_per_K": {"300 K": [-314, -137, -40, null], "600 K": [-408, -218, -90, null], "900 K": [-477, -285, -142, null]}, "seebeck_coefficient_with_scattering_by_density_of_states_microvolt_per_K": {"300 K": [-262, -96, -6, null], "600 K": [-349, -162, -19, null], "900 K": [-401, -208, -43, null]}, "seebeck_coefficient_by_axis_microvolt_per_K": {"a": {"300 K": [-314, -137, -41, null], "600 K": [-408, -219, -92, null], "900 K": [-480, -288, -147, null]}, "c": {"300 K": [-313, -136, -38, null], "600 K": [-405, -216, -83, null], "900 K": [-469, -276, -125, null]}}, "conductivity_over_relaxation_time_1e18_per_ohm_m_s": {"300 K": [0.11, 1.1, 8.5, null], "600 K": [0.1, 1.0, 8.2, null], "900 K": [0.092, 0.9, 7.6, null]}, "conductivity_over_relaxation_time_by_axis_1e18_per_ohm_m_s": {"a": {"300 K": [0.12, 1.2, 9.4, null], "600 K": [0.11, 1.1, 9.1, null], "900 K": [0.1, 1.0, 8.6, null]}, "c": {"300 K": [0.09, 0.86, 6.7, null], "600 K": [0.082, 0.8, 6.3, null], "900 K": [0.073, 0.71, 5.7, null]}}, "fermi_level_above_the_conduction_band_bottom_eV": {"300 K": [-0.03, 0.06, 0.27, null], "600 K": [-0.11, 0.02, 0.25, null], "900 K": [-0.23, -0.04, 0.22, null]}, "conductivity_mass_in_electron_masses": {"300 K": [0.26, 0.26, 0.33, null], "600 K": [0.28, 0.28, 0.34, null], "900 K": [0.3, 0.31, 0.37, null]}, "seebeck_mass_in_electron_masses": {"300 K": [0.25, 0.25, 0.29, null], "600 K": [0.26, 0.26, 0.34, null], "900 K": [0.29, 0.3, 0.4, null]}, "highest_power_factor_over_relaxation_time_1e10_W_per_m_K2_s": {"300 K": 3.7, "600 K": 14, "900 K": 29}, "doping_at_that_power_factor_per_cm3": {"300 K": 4e+20, "600 K": 5e+20, "900 K": 6e+20}, "seebeck_coefficient_at_that_power_factor_microvolt_per_K": {"300 K": -37, "600 K": -67, "900 K": -95}, "with_a_coefficient_of_at_least_100_microvolt_per_K": {"highest_power_factor_over_relaxation_time_1e10_W_per_m_K2_s": {"300 K": 2.0, "600 K": 6.0, "900 K": 27}, "doping_at_that_power_factor_per_cm3": {"300 K": 1e+19, "600 K": 7e+19, "900 K": 5e+20}, "seebeck_coefficient_at_that_power_factor_microvolt_per_K": {"300 K": -134, "600 K": -101, "900 K": -100}}, "gap_of_these_bands_eV": 2.16}, "ground_state": {"method": "r²SCAN", "program": "dft", "energy_above_hull_meV_per_atom": 13, "magnetic_order": "none"}, "notes_on_the_results": {"notes": ["The bands are r²SCAN's, corrected by a fit to HSE06's own levels at 53 k-points. Near the edges the fit misses a point that is left out of it by about 2 meV, on average.", "The bands have a gap of 2.16 eV, against a gap of 1.29 eV in r²SCAN with spin–orbit coupling.", "Within 0.3 eV of their bottom, the conduction bands have minima at Γ (one valley).", "A null Seebeck coefficient at one doping is where the Fermi level would lie over 0.5 eV beyond the gap, which wasn't calculated.", "The highest power factor is sought among the dopings of 10¹⁷ to 10²¹ per cm³ that give the coefficient the carriers' own sign, and leave the Fermi level within 0.5 eV of the gap. At 600 and 900 K it is still rising at one of those limits. At 300, 600 and 900 K its coefficient is under 100 μV/K in size, so the carriers' own conduction of heat would leave a poor thermoelectric.", "The remaining notes are on the crystal's structure and ground state.", "Another structure of this formula, one from the Materials Project in space group I-4, lies 11 meV per atom below the crystal."]}, "run_times": {"this_property": ["r²SCAN+SOC single point with band energies, 4 runs (8 atoms, 75 k-points): from 8 s (bands at 22 k-points) to 18 s (bands at 97 k-points) on 16 vCPUs (AMD EPYC), summing to 48 s.", "r²SCAN+SOC single point with band energies, 2 runs (8 atoms, 75 k-points): 17 s (bands at 7 k-points) and 20 s (bands at 8 k-points) on 4 vCPUs (AMD EPYC).", "Gaussian-process model of a hybrid's correction to the bands, 3 runs: 1 s each on 4 vCPUs (AMD EPYC), summing to 3 s.", "HSE06+SOC single point with band energies, 2 runs (8 atoms, 32 k-points, light settings): 1.7 min (bands at 20 k-points) and 1.7 min (bands at 25 k-points) on 16 vCPUs (AMD EPYC).", "BoltzTraP2, band interpolation and Boltzmann transport (8 atoms, 14 bands, 156 irreducible k-points): 6 s on 4 vCPUs (AMD EPYC).", "BoltzTraP2, band interpolation and search for valleys (8 atoms, 14 bands, 156 irreducible k-points): 4 s on 4 vCPUs (AMD EPYC).", "Together these used 70 vCPU-minutes."]}}